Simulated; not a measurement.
{"material": "amorphous C₇₆Si₁₃H₁₁ at 2.265 g/cm³", "nominal_atomic_percent": {"C": 76.0, "H": 11.0, "Si": 13.0}, "how_its_cells_were_made": "Learned potentials (NEPs) cooled 6 melts of about 108 atoms (starting temperature 4000 K) at 35 to 140 K/ps, at the stated density. Of several coolings of each, the amorphous one of lowest energy was annealed by the learned potential PET-MAD. The amorphous ones were 5 from NEP89. VASP, in r²SCAN+rVV10 without spin, then relaxed each glass's atoms at 0 K. Springs hindered gas molecules from forming while it was hot. The density is an input. So fast a quench leaves far more dangling bonds than a real film has, and the composition may really crystallise or unmix.", "remarks": ["Some of these results are doubtful; see the notes after them."], "cell": "Number 2 of 5. One cell's values scatter about the glass's.", "atoms_in_the_cell": {"C": 82, "H": 12, "Si": 14}, "structure": {"method": "A learned potential's quench, last relaxed in r²SCAN+rVV10 by our DFT code.", "cubic_cell_side_angstrom": 10.064, "positions_angstrom": {"C": [[0.37, 2.06, 5.27], [0.45, 2.55, 3.85], [8.01, 2.06, 1.25], [8.6, 7.84, 1.47], [0.13, 3.61, 8.7], [3.97, 9.81, 5.14], [0.16, 2.66, 7.72], [7.47, 3.34, 3.36], [0.87, 6.92, 3.42], [3.89, 7.22, 7.46], [0.88, 4.57, 0.67], [9.66, 5.06, 8.74], [3.92, 8.27, 8.53], [3.37, 3.81, 3.17], [1.35, 9.99, 4.64], [6.9, 7.21, 8.02], [2.74, 9.52, 4.47], [6.79, 0.9, 3.74], [5.19, 9.22, 4.63], [2.64, 0.09, 9.62], [6.56, 9.86, 4.98], [8.95, 9.68, 3.91], [2.79, 4.89, 3.9], [4.04, 0.52, 6.32], [7.88, 3.2, 2.04], [1.73, 1.14, 9.28], [6.48, 0.43, 6.36], [1.66, 4.67, 1.83], [4.69, 1.69, 2.49], [8.06, 9.0, 4.96], [3.76, 1.54, 1.34], [6.27, 7.87, 9.22], [6.87, 5.27, 4.84], [4.55, 5.54, 5.55], [5.52, 4.73, 0.26], [0.94, 3.44, 9.9], [8.23, 0.55, 3.22], [4.49, 2.89, 3.44], [7.77, 0.76, 7.0], [6.95, 5.35, 0.29], [4.95, 9.63, 0.4], [2.61, 3.64, 1.98], [2.63, 8.74, 9.09], [7.96, 7.53, 4.72], [6.0, 9.91, 1.37], [1.56, 6.78, 8.21], [2.69, 2.49, 1.14], [4.95, 6.6, 6.57], [8.41, 9.73, 9.27], [1.52, 7.83, 9.17], [8.47, 0.91, 1.84], [7.67, 4.67, 3.87], [2.22, 5.85, 6.17], [3.15, 5.39, 5.23], [0.61, 5.78, 7.86], [5.08, 8.25, 3.65], [9.86, 5.46, 0.19], [6.8, 2.4, 4.31], [0.88, 0.88, 5.64], [1.6, 5.47, 3.11], [5.56, 4.67, 4.98], [9.85, 3.01, 6.29], [7.15, 6.63, 5.42], [5.77, 0.77, 2.52], [5.09, 8.66, 9.32], [3.76, 0.36, 0.47], [2.71, 8.59, 3.43], [5.26, 0.74, 6.94], [8.78, 5.27, 3.14], [5.46, 3.26, 4.35], [9.35, 0.84, 9.04], [1.79, 2.33, 0.05], [0.45, 9.37, 3.8], [7.91, 0.9, 8.51], [0.2, 4.36, 5.8], [0.65, 0.23, 6.96], [0.89, 5.32, 6.55], [3.86, 7.92, 3.05], [0.53, 1.17, 8.19], [2.62, 6.71, 7.24], [6.31, 6.94, 6.65], [1.31, 8.33, 2.98]], "H": [[4.8, 5.26, 0.9], [9.49, 1.4, 9.96], [3.34, 4.7, 8.16], [1.45, 2.32, 3.46], [3.14, 0.92, 6.76], [1.39, 9.51, 7.13], [1.2, 8.48, 1.9], [5.25, 1.18, 7.93], [0.96, 6.96, 4.52], [9.84, 2.02, 3.19], [3.85, 7.18, 2.25], [5.96, 7.77, 3.26]], "Si": [[9.01, 7.05, 3.18], [7.81, 2.46, 6.08], [5.13, 2.83, 0.17], [9.0, 9.46, 6.57], [8.39, 4.83, 1.33], [7.19, 2.19, 9.59], [7.7, 5.44, 8.61], [6.66, 3.67, 7.69], [6.82, 7.15, 0.88], [8.57, 8.11, 8.33], [0.2, 4.39, 3.94], [4.66, 4.25, 8.61], [9.86, 7.37, 0.06], [7.89, 9.49, 0.98]]}}, "density": {"method": "It's an input.", "g_per_cm3": 2.27}, "pressure": {"method": "The static pressure at that density, in r²SCAN+rVV10 by our DFT code.", "known_error": "It was within 1.5 GPa of VASP's in 19 films. It depends on the quench, and isn't a prediction of a deposited film's stress.", "gpa": -4.9}, "thermal_conductivity": {"method": "Calculated by the harmonic theory of Allen and Feldman, in r²SCAN+rVV10 without spin, by our plane-wave PAW DFT code. That relaxed the cell's atoms again at its volume, to 0.003 eV/Å, and found its force constants by perturbation theory, at 500 eV and the k-point (¼, ¼, ¼). They were interpolated to 4×4×4 wavevectors. The long-ranged forces of the Born charges are left out in this cell, where the filled and empty levels at that k-point, which may be a defect's, lie within 0.5 eV, and the levels there are smeared by 0.05 eV. A mode's diffusivity sums its couplings to the others by the heat flux, and we gave that sum's delta function a Gaussian's standard deviation of 2.3 meV, which is four spacings of the lower half of the modes. The modes have Bose–Einstein statistics, and the structure is frozen at every temperature. Anharmonicity, the long free paths of sound waves, any electrons' heat and a film's interfaces are left out.", "known_error": "It failed its check, and can read far too low. For 17 films of silicon nitride, silicon and carbon at room temperature, it gave a median 0.7 of the measured value, and 0.4 to 1.0 for eight in ten. It told them apart no better than one constant does. Hydrogenated silicon came out at a third of the measured value, and a bulk diamond-like carbon at under a tenth. Three carbon films read 0.8 to 1.5 at room temperature, and 0.4 to 0.9 at 100 K.", "cautions": ["Some of these results are doubtful; see the notes after them."], "at_300_k_w_per_m_k": 1.26, "along_x_y_and_z_at_300_k_w_per_m_k": [1.15, 1.35, 1.29], "by_temperature_w_per_m_k": {"100 K": 0.387, "150 K": 0.663, "200 K": 0.906, "250 K": 1.11, "300 K": 1.26, "400 K": 1.49, "500 K": 1.63, "600 K": 1.72}, "notes_on_the_results": {"cautions": ["In this cell, halving or doubling the Gaussian changes the value at 100 K by 16%."]}}, "notes_on_the_results": {"remarks": ["1 of the 6 melts ended with crystallites or stacked layers, and is left out."]}, "run_times": ["r²SCAN+rVV10 relaxation, perturbation theory and Allen–Feldman sums in our DFT code (108 atoms): 470 s on 16 vCPUs (Intel Xeon)."]}